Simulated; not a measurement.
{"formula": "AuSbI4", "space_group": "C2/c", "property": "electric field gradients and quadrupole couplings", "method": {"name": "r²SCAN+rVV10", "program": "dft", "known_error": "These runs use's own PAW data, which differ from the ground state's."}, "notes": ["The gradients are for atoms at rest. Vzz is the tensor's principal value of largest size. A coupling is the size of eQVzz/h, for the isotope's tabulated quadrupole moment Q (Stone, IAEA, INDC(NDS)-0833, 2021). A site's number counts its element's sites in the structure's order.", "Spin–orbit coupling is left out, which can move the gradients at and beside Au, Sb and I. In our tests it moved some heavy elements' by next to nothing, and Bi's in Bi₂Se₃ by over half.", "The remaining notes are on the crystal's structure and ground state.", "In our tests on compounds of Rh, Ir, Pd, Pt or Au with oxygen or a halogen, the gap in r²SCAN+rVV10 was typically 30 to 50% narrower than HSE06's, which may itself be too wide.", "With spin–orbit coupling a gap in r²SCAN+rVV10 is usually too narrow, so it needn't be nearer the real one than the gap without."], "structure": {"cell": {"a": 7.059, "b": 20.969, "c": 7.397, "beta": 95.09}, "sites": [["Au", "4e", 0, 0.1538, 0.25], ["Sb", "4e", 0, 0.552, 0.25], ["I", "8f", 0.2497, 0.4494, 0.4392], ["I", "8f", 0.2286, 0.3435, 0.9583]], "relaxed_in": "r²SCAN+rVV10", "starting_structure": "a calculated one from the Alexandria database"}, "values": {"sites": {"Au": {"Vzz_1e21_V_per_m2": -38.1, "asymmetry": 0.05, "Vzz_axis": "towards a neighbouring I", "isotope": "197Au", "quadrupole_coupling_size_MHz": 504, "highest_NQR_line_MHz": 252}, "Sb": {"Vzz_1e21_V_per_m2": 1.56, "asymmetry": 0.05, "isotope": "121Sb", "quadrupole_coupling_size_MHz": 20.5, "highest_NQR_line_MHz": 6.16}, "I1": {"Vzz_1e21_V_per_m2": -46.5, "asymmetry": 0.06, "isotope": "127I", "quadrupole_coupling_size_MHz": 774, "highest_NQR_line_MHz": 232}, "I2": {"Vzz_1e21_V_per_m2": -50.9, "asymmetry": 0.36, "isotope": "127I", "quadrupole_coupling_size_MHz": 847, "highest_NQR_line_MHz": 248}}}, "ground_state": {"method": "r²SCAN+rVV10", "program": "dft", "energy_above_hull_meV_per_atom": 81, "magnetic_order": "none"}, "notes_on_the_results": {"notes": ["By Löwdin's projections in the DFT code, Au's d orbitals hold 9.79 electrons, and dxy + dx²−y² − (dxz + dyz)/2 − dz² is +0.17, with z along the axis of Vzz. These counts move charge from anions to cations, so they compare only between sites with like neighbours, and to about 0.03 electron. A positive imbalance makes Vzz more positive, but uneven p orbitals, which aren't counted, often outweigh it.", "The gradient at Au is less sure than the known error says. Those of linear gold(I) were 11 to 38% too small, and those of square-planar gold(III) up to 1.9 mm/s off, most of all where the measured one is near zero."]}, "run_times": {"this_property": ["r²SCAN+rVV10 single point with electric field gradients (12 atoms, 72 k-points): 42 s on 4 vCPUs (Intel Xeon).", "r²SCAN+rVV10 single point (12 atoms, 72 k-points): 23 s on 16 vCPUs (Intel Xeon).", "Together these used 8.9 vCPU-minutes."]}}